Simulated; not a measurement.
{"series": "Ions by the loss of Br from SnMe₃₋ₙBrₙ, in the gas", "what_changes": "the number of Me ligands that Br replaces, n", "about": "These values are gathered from the members' own records, and the series may have further members that aren't given here. A pair of members is compared in the methods that have both. The methods disagree on it if two put it in opposite orders, each by more than any stated margin, and it's otherwise too close to tell if one is within that margin. Signs are counted likewise. A percentage is null where the mean size is within the margin. Agreement between methods doesn't show that they're right.", "quantities": [{"quantity": "the threshold at 0 K of dissociative attachment, with the electron on what is lost, in eV", "methods_and_checks": ["A threshold is the least energy that an electron has to bring for the parts at rest, with no barrier or resonance calculated, and a negative one means that the step gives out energy. Single points in PySCF, in a triple-zeta basis with diffuse functions (quadruple zeta for CCSD(T)), on ωB97X-D3(BJ) structures, with a shared spin–orbit shift and, unless the value is vertical, zero-point energy. A member may never have been made. Each ion has the lowest form that any start reached. Other isomers weren't searched for, and may lie lower. Thresholds of attachment aren't checked against measurements."], "members": [{"member": "e⁻ + SnMe2Br → SnMe2 + Br⁻", "ωB97M-V": -0.84, "PBE0-D3(BJ)": -0.7, "r²SCAN-D4": -0.65, "B2GP-PLYP-D3(BJ)": -0.8, "CCSD(T)": -0.88}, {"member": "e⁻ + SnMeBr2 → SnMeBr + Br⁻", "ωB97M-V": -1.3, "PBE0-D3(BJ)": -1.15, "r²SCAN-D4": -1.1, "B2GP-PLYP-D3(BJ)": -1.26, "CCSD(T)": -1.33}, {"member": "e⁻ + SnBr3 → SnBr2 + Br⁻", "ωB97M-V": -1.85, "PBE0-D3(BJ)": -1.72, "r²SCAN-D4": -1.69, "B2GP-PLYP-D3(BJ)": -1.85, "CCSD(T)": -1.9}], "agreement": {"margin": 0.05, "all methods": {"on_each_member's_sign": {"agree": 3, "disagree": 0}, "on_each_pair's_order": {"agree": 3, "disagree": 0}}, "PBE0-D3(BJ) against ωB97M-V": {"on_each_member's_sign": {"agree": 3, "disagree": 0}, "on_each_pair's_order": {"agree": 3, "disagree": 0}, "mean_difference": 0.14, "mean_absolute_difference_as_percent_of_the_mean_size": 10.5, "mean_absolute_difference_in_changes_between_members_as_percent_of_their_mean_size": 2.0}, "r²SCAN-D4 against ωB97M-V": {"on_each_member's_sign": {"agree": 3, "disagree": 0}, "on_each_pair's_order": {"agree": 3, "disagree": 0}, "mean_difference": 0.183, "mean_absolute_difference_as_percent_of_the_mean_size": 13.8, "mean_absolute_difference_in_changes_between_members_as_percent_of_their_mean_size": 4.0}, "B2GP-PLYP-D3(BJ) against ωB97M-V": {"on_each_member's_sign": {"agree": 3, "disagree": 0}, "on_each_pair's_order": {"agree": 3, "disagree": 0}, "mean_difference": 0.0267, "mean_absolute_difference_as_percent_of_the_mean_size": 2.0, "mean_absolute_difference_in_changes_between_members_as_percent_of_their_mean_size": 4.0}, "CCSD(T) against ωB97M-V": {"on_each_member's_sign": {"agree": 3, "disagree": 0}, "on_each_pair's_order": {"agree": 3, "disagree": 0}, "mean_difference": -0.04, "mean_absolute_difference_as_percent_of_the_mean_size": 3.0, "mean_absolute_difference_in_changes_between_members_as_percent_of_their_mean_size": 2.0}}}, {"quantity": "the threshold at 0 K of dissociative ionisation, in eV", "methods_and_checks": ["A threshold is the least energy that an electron has to bring for the parts at rest, with no barrier or resonance calculated, and a negative one means that the step gives out energy. Single points in PySCF, in a triple-zeta basis with diffuse functions (quadruple zeta for CCSD(T)), on ωB97X-D3(BJ) structures, with a shared spin–orbit shift and, unless the value is vertical, zero-point energy. A member may never have been made. Each ion has the lowest form that any start reached. Other isomers weren't searched for, and may lie lower. The check that follows covers only the members that are marked as within it. On 16 measured thresholds of dissociative ionisation (of halomethanes, three hydrides and three carbonyls), ωB97M-V is off by a mean of 0.25 eV (2.1%), which passes the limit of 3% that was set beforehand, as do its trends."], "members": [{"member": "e⁻ + SnMe2Br → SnMe2⁺ + Br + 2 e⁻", "ωB97M-V": 10.04, "PBE0-D3(BJ)": 10.13, "r²SCAN-D4": 10.23, "B2GP-PLYP-D3(BJ)": 10.1, "CCSD(T)": 10.15}, {"member": "e⁻ + SnMeBr2 → SnMeBr⁺ + Br + 2 e⁻", "ωB97M-V": 10.37, "PBE0-D3(BJ)": 10.43, "r²SCAN-D4": 10.49, "B2GP-PLYP-D3(BJ)": 10.38, "CCSD(T)": 10.42}, {"member": "e⁻ + SnBr3 → SnBr2⁺ + Br + 2 e⁻", "ωB97M-V": 10.86, "PBE0-D3(BJ)": 10.92, "r²SCAN-D4": 11.0, "B2GP-PLYP-D3(BJ)": 10.87, "CCSD(T)": 10.89}], "agreement": {"margin": 0.05, "all methods": {"on_each_member's_sign": {"agree": 3, "disagree": 0}, "on_each_pair's_order": {"agree": 3, "disagree": 0}}, "PBE0-D3(BJ) against ωB97M-V": {"on_each_member's_sign": {"agree": 3, "disagree": 0}, "on_each_pair's_order": {"agree": 3, "disagree": 0}, "mean_difference": 0.07, "mean_absolute_difference_as_percent_of_the_mean_size": 0.7, "mean_absolute_difference_in_changes_between_members_as_percent_of_their_mean_size": 3.7}, "r²SCAN-D4 against ωB97M-V": {"on_each_member's_sign": {"agree": 3, "disagree": 0}, "on_each_pair's_order": {"agree": 3, "disagree": 0}, "mean_difference": 0.15, "mean_absolute_difference_as_percent_of_the_mean_size": 1.4, "mean_absolute_difference_in_changes_between_members_as_percent_of_their_mean_size": 8.5}, "B2GP-PLYP-D3(BJ) against ωB97M-V": {"on_each_member's_sign": {"agree": 3, "disagree": 0}, "on_each_pair's_order": {"agree": 3, "disagree": 0}, "mean_difference": 0.0267, "mean_absolute_difference_as_percent_of_the_mean_size": 0.3, "mean_absolute_difference_in_changes_between_members_as_percent_of_their_mean_size": 6.1}, "CCSD(T) against ωB97M-V": {"on_each_member's_sign": {"agree": 3, "disagree": 0}, "on_each_pair's_order": {"agree": 3, "disagree": 0}, "mean_difference": 0.0633, "mean_absolute_difference_as_percent_of_the_mean_size": 0.6, "mean_absolute_difference_in_changes_between_members_as_percent_of_their_mean_size": 9.8}}}, {"quantity": "the threshold at 0 K of dissociative attachment, with the electron on what remains, in eV", "methods_and_checks": ["A threshold is the least energy that an electron has to bring for the parts at rest, with no barrier or resonance calculated, and a negative one means that the step gives out energy. Single points in PySCF, in a triple-zeta basis with diffuse functions (quadruple zeta for CCSD(T)), on ωB97X-D3(BJ) structures, with a shared spin–orbit shift and, unless the value is vertical, zero-point energy. A member may never have been made. Each ion has the lowest form that any start reached. Other isomers weren't searched for, and may lie lower. Thresholds of attachment aren't checked against measurements."], "members": [{"member": "e⁻ + SnMe2Br → SnMe2⁻ + Br", "ωB97M-V": 1.68, "PBE0-D3(BJ)": 1.78, "r²SCAN-D4": 1.79, "B2GP-PLYP-D3(BJ)": 1.73, "CCSD(T)": 1.62}, {"member": "e⁻ + SnMeBr2 → SnMeBr⁻ + Br", "ωB97M-V": 0.67, "PBE0-D3(BJ)": 0.82, "r²SCAN-D4": 0.87, "B2GP-PLYP-D3(BJ)": 0.74, "CCSD(T)": 0.65}, {"member": "e⁻ + SnBr3 → SnBr2⁻ + Br", "ωB97M-V": -0.36, "PBE0-D3(BJ)": -0.19, "r²SCAN-D4": -0.13, "B2GP-PLYP-D3(BJ)": -0.29, "CCSD(T)": -0.36}], "agreement": {"margin": 0.05, "all methods": {"on_each_member's_sign": {"agree": 3, "disagree": 0}, "on_each_pair's_order": {"agree": 3, "disagree": 0}}, "PBE0-D3(BJ) against ωB97M-V": {"on_each_member's_sign": {"agree": 3, "disagree": 0}, "on_each_pair's_order": {"agree": 3, "disagree": 0}, "mean_difference": 0.14, "mean_absolute_difference_as_percent_of_the_mean_size": 15.5, "mean_absolute_difference_in_changes_between_members_as_percent_of_their_mean_size": 3.4}, "r²SCAN-D4 against ωB97M-V": {"on_each_member's_sign": {"agree": 3, "disagree": 0}, "on_each_pair's_order": {"agree": 3, "disagree": 0}, "mean_difference": 0.18, "mean_absolute_difference_as_percent_of_the_mean_size": 19.9, "mean_absolute_difference_in_changes_between_members_as_percent_of_their_mean_size": 5.9}, "B2GP-PLYP-D3(BJ) against ωB97M-V": {"on_each_member's_sign": {"agree": 3, "disagree": 0}, "on_each_pair's_order": {"agree": 3, "disagree": 0}, "mean_difference": 0.0633, "mean_absolute_difference_as_percent_of_the_mean_size": 7.0, "mean_absolute_difference_in_changes_between_members_as_percent_of_their_mean_size": 1.0}, "CCSD(T) against ωB97M-V": {"on_each_member's_sign": {"agree": 3, "disagree": 0}, "on_each_pair's_order": {"agree": 3, "disagree": 0}, "mean_difference": -0.0267, "mean_absolute_difference_as_percent_of_the_mean_size": 3.0, "mean_absolute_difference_in_changes_between_members_as_percent_of_their_mean_size": 2.9}}}]}